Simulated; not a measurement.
{"formula": "AgBiW2O8", "space_group": "I-4", "property": "Bader charges", "method": {"name": "r²SCAN, with Bader's analysis of the density", "program": "our DFT code", "known_error": "In our tests on over 100 crystals, our DFT code's and VASP's mean charges of an element differed by 0.01 e in the median, and by about 0.3 e at most, in perchlorates, where our DFT code's match a calculation with all the electrons."}, "notes": ["A Bader charge is not an oxidation state: in a salt it's usually smaller, and in an alloy it also counts how the atoms share the space.", "Our own script averages the atoms' charges, and gives any maximum of the density on a bond between two like atoms of a non-metal or metalloid to those atoms.", "The values leave out spin–orbit coupling.", "The remaining notes are on the crystal's structure and ground state.", "r²SCAN puts Cu's and Ag's filled d levels too high, so such a compound's gap is typically 0.8 to 1.5 eV too narrow, and can close.", "With spin–orbit coupling a gap in r²SCAN is usually too narrow, so it needn't be nearer the real one than the gap without."], "values": {"mean_charges_e": {"Ag": 0.8, "Bi": 2.16, "W": 2.98, "O": -1.11}, "mean_basin_volumes_Å3": {"Ag": 16.9, "Bi": 16.5, "W": 10.2, "O": 13.5}}, "structure": {"cell": {"a": 5.311, "c": 11.467}, "sites": [["Ag", "2a", 0, 0, 0], ["Bi", "2c", 0, 0.5, 0.25], ["W", "2b", 0, 0, 0.5], ["W", "2d", 0, 0.5, 0.75], ["O", "8g", 0.1457, 0.237, 0.4116], ["O", "8g", 0.1592, 0.7371, 0.8331]], "relaxed_in": "r²SCAN", "starting_structure": "a calculated one from the Open Quantum Materials Database"}, "ground_state": {"method": "r²SCAN", "program": "our DFT code", "energy_above_hull_meV_per_atom": 11, "magnetic_order": "none"}, "notes_on_the_results": {"notes": ["The remaining notes are on the crystal's structure and ground state.", "The crystal lies 11 meV per atom above another structure of this formula, one from the Materials Project in space group C2/m."]}, "run_times": {"this_property": ["Our DFT code, r²SCAN single point with Bader charges (12 atoms, 245 k-points): 22 s on 4 vCPUs (AMD EPYC)."]}}